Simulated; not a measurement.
{"material": "amorphous Al₄₅Y₂₄Si₁₉Hf₁₂ oxynitride with 19% N", "nominal_atomic_percent": {"Al": 17.92, "Hf": 4.78, "N": 11.43, "O": 48.75, "Si": 7.57, "Y": 9.56}, "how_its_cells_were_made": "The learned potential PET-MAD-S 1.6 cooled 6 melts of about 100 atoms (starting temperature 3700 to 4200 K) at 81 to 92 K/ps, with its pressure corrected to DFT's, to 45% of their starting temperature, and then to 300 K in a few ps. VASP, in r²SCAN+rVV10 without spin, then relaxed each glass's atoms and volume at 0 K. Springs kept the hot anions from pairing. So fast a quench leaves more disorder than a real glass has, and the composition may really crystallise or unmix.", "cell": "Number 2 of 6. One cell's values scatter about the glass's.", "atoms_in_the_cell": {"Al": 18, "Hf": 5, "N": 11, "O": 48, "Si": 7, "Y": 9}, "structure": {"method": "A learned potential's quench, last relaxed in r²SCAN+rVV10 by our DFT code.", "cubic_cell_side_angstrom": 10.624, "positions_angstrom": {"Al": [[0.39, 2.78, 2.53], [5.01, 1.62, 7.84], [5.3, 1.03, 2.66], [0.92, 6.45, 7.28], [4.31, 4.97, 0.49], [5.6, 7.09, 4.36], [9.81, 8.78, 8.6], [7.27, 0.31, 8.55], [3.42, 5.23, 5.53], [10.02, 6.79, 0.48], [3.23, 2.6, 1.47], [9.64, 5.16, 3.67], [5.62, 7.09, 1.18], [1.24, 1.38, 9.68], [7.76, 2.87, 6.48], [0.97, 9.91, 5.49], [7.52, 5.02, 9.21], [1.17, 7.17, 4.33]], "Hf": [[6.26, 2.04, 0.14], [8.38, 1.33, 3.41], [2.32, 7.57, 10.4], [0.18, 9.59, 1.2], [3.76, 10.43, 10.13]], "N": [[8.32, 4.81, 2.5], [1.11, 6.1, 0.75], [2.54, 0.64, 8.72], [9.17, 5.38, 10.32], [0.66, 4.55, 3.11], [5.55, 0.56, 9.34], [10.58, 0.42, 10.57], [2.26, 9.3, 0.99], [9.71, 2.82, 1.09], [4.19, 0.65, 6.5], [6.88, 1.7, 2.04]], "O": [[2.34, 6.68, 3.12], [10.14, 2.21, 3.95], [9.29, 4.56, 5.32], [5.89, 8.54, 7.74], [4.68, 3.2, 0.42], [10.51, 2.47, 9.12], [3.02, 4.47, 1.74], [10.25, 10.29, 7.8], [4.33, 3.19, 7.96], [4.5, 10.59, 3.79], [1.44, 8.92, 4.13], [1.96, 7.08, 8.47], [7.36, 10.36, 4.12], [4.49, 8.17, 5.2], [3.19, 4.97, 9.59], [0.56, 4.78, 7.55], [9.55, 7.93, 1.74], [9.58, 10.45, 2.6], [9.86, 10.03, 5.3], [2.58, 3.72, 5.43], [2.04, 2.56, 0.08], [6.72, 1.82, 7.47], [2.16, 9.37, 6.71], [3.79, 8.66, 9.37], [10.62, 8.22, 10.07], [6.35, 7.94, 10.49], [8.11, 1.31, 9.8], [7.4, 3.71, 10.58], [1.98, 6.5, 5.78], [7.79, 4.33, 7.53], [4.53, 2.6, 3.08], [7.23, 7.36, 4.96], [7.61, 6.72, 8.48], [9.28, 1.83, 6.52], [10.06, 6.88, 4.34], [5.75, 5.39, 1.5], [5.65, 5.16, 9.31], [7.26, 2.65, 4.77], [7.78, 10.31, 6.89], [10.1, 7.51, 7.33], [3.92, 6.84, 0.74], [1.54, 0.96, 5.96], [1.98, 1.96, 2.66], [8.08, 9.22, 9.08], [4.9, 5.46, 4.51], [4.11, 5.64, 7.13], [5.54, 7.89, 2.75], [4.33, 0.83, 1.19]], "Si": [[8.69, 4.26, 0.95], [1.76, 5.42, 2.17], [6.86, 8.08, 8.97], [9.29, 0.2, 6.62], [9.59, 1.76, 10.36], [2.66, 0.29, 7.1], [4.35, 4.69, 8.46]], "Y": [[0.35, 3.28, 5.84], [6.27, 4.05, 3.18], [3.21, 1.84, 4.58], [5.87, 9.92, 5.64], [3.43, 8.8, 2.93], [0.91, 4.37, 9.74], [3.76, 7.86, 7.33], [8.46, 6.23, 6.46], [8.71, 8.64, 3.64]]}}, "density": {"method": "The volume that VASP's r²SCAN+rVV10 gave after the learned potential's quench.", "known_error": "It was 4% from the measured density (root mean square) in 45 oxide glasses and dense films.", "g_per_cm3": 4.57}, "thermal_conductivity": {"method": "Calculated by the harmonic theory of Allen and Feldman, in r²SCAN+rVV10 without spin, by our plane-wave PAW DFT code. That relaxed the cell's atoms again at its volume, to 0.003 eV/Å, and found its force constants by perturbation theory, at 500 eV and Γ. They were interpolated to 4×4×4 wavevectors, with the long-ranged forces of the Born charges. A mode's diffusivity sums its couplings to the others by the heat flux, and we gave that sum's delta function a Gaussian's standard deviation of 1.4 meV, which is four spacings of the lower half of the modes. The modes have Bose–Einstein statistics, and the structure is frozen at every temperature. Anharmonicity, the long free paths of sound waves, any electrons' heat and a film's interfaces are left out.", "known_error": "It usually reads low, and it failed its check on films. For about 55 bulk oxide glasses at room temperature, it gave a median 0.8 of the measured value, and 0.65 to 1.1 for eight in ten. About a quarter of those were measured as diffusivities, which we multiplied by our own heat capacities. For 19 oxide and nitride films the median was 0.8 too, but that range was 0.5 to 1.6, and it predicted the changes between one laboratory's films no better than assuming none. In–Zn and In–Ga–Zn oxides read 0.45 to 0.75, and no oxide of Hf or Zr could be checked. Other temperatures are nearly unchecked, and the cold values can be much lower still, as Si₃N₄'s was at 100 K.", "at_300_k_w_per_m_k": 0.938, "along_x_y_and_z_at_300_k_w_per_m_k": [0.952, 0.919, 0.942], "by_temperature_w_per_m_k": {"100 K": 0.427, "150 K": 0.62, "200 K": 0.761, "250 K": 0.863, "300 K": 0.938, "400 K": 1.03, "500 K": 1.09, "600 K": 1.12}}, "dielectric_response": {"method": "Perturbation theory in r²SCAN+rVV10 by our DFT code, on a shifted 2×2×2 mesh, with the ions' part from the harmonic modes at Γ. One soft mode can dominate that part in a cell.", "known_error": "These weren't themselves checked against measurements. In 356 oxide cells both constants were a median 2% above those of a method in VASP, whose static constant erred by about 25% against measured oxides. That one was 1.6 to 1.8 times too high for five of nine films with much La or Zr, and only 0.4 to 0.6 of the four highest measured constants, those of Nb₂O₅, SrTa₂O₆, LaLuO₃ and a bismuth borate.", "electronic_dielectric_constant": 3.55, "static_dielectric_constant": 12.1, "mean_born_charges_e": {"Al": 2.77, "Hf": 4.37, "N": -2.5, "O": -2.09, "Si": 3.17, "Y": 3.77}}, "run_times": ["r²SCAN+rVV10 relaxation, perturbation theory with a field and Allen–Feldman sums in our DFT code (98 atoms): 460 s on 16 vCPUs (AMD EPYC)."]}